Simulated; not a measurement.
{"formula": "CrNi5Rh6", "space_group": "Cmmm", "property": "electric field gradients and quadrupole couplings", "method": {"name": "r²SCAN", "program": "our DFT code", "known_error": "In our tests on 74 crystals, none a known magnet or with a U, 83 quadrupole couplings lay typically 10% from the measured ones, but small ones can be far off, and in four salts with nearly degenerate d orbitals Fe's Mössbauer splittings were mostly 1.6 to 3 times too large."}, "notes": ["The gradients are for atoms at rest. Vzz is the tensor's principal value of largest size. A coupling is the size of eQVzz/h, for the isotope's tabulated quadrupole moment Q (Stone, IAEA, INDC(NDS)-0833, 2021). A site's number counts its element's sites in the structure's order.", "The gradients are those of the magnetic state, whose order, uneven filling of the orbitals or slight distortion can give a site a gradient or an asymmetry that the structure's symmetry forbids. Where it makes a site's atoms differ, the largest is given. An NQR line leaves out the hyperfine field of that order, which would split it.", "The remaining notes are on the crystal's structure and ground state.", "r²SCAN puts the magnetic metals Cr, Fe and Co too low in energy beside many of their compounds, so one that has been made can seem unstable, most of all where that element is among its competing phases.", "r²SCAN can give a metal moments that are too large, or that the real one lacks, and can choose the wrong order."], "caution": "Some of these results are doubtful; see the notes after them.", "structure": {"cell": {"a": 3.729, "b": 11.184, "c": 7.225}, "sites": [["Cr", "2a", 0, 0, 0], ["Ni", "2d", 0, 0, 0.5], ["Ni", "4i", 0, 0.3314, 0], ["Ni", "4j", 0, 0.3359, 0.5], ["Rh", "4l", 0, 0.5, 0.2492], ["Rh", "8n", 0, 0.1675, 0.2507]], "relaxed_in": "r²SCAN", "starting_structure": "a calculated one from the Alexandria database"}, "values": {"sites": {"Cr": {"Vzz_1e21_V_per_m2": -1.96, "asymmetry": 0.18, "Vzz_axis": "along c", "isotope": "53Cr", "quadrupole_coupling_size_MHz": 7.11, "highest_NQR_line_MHz": 3.58}, "Ni1": {"Vzz_1e21_V_per_m2": -3.16, "asymmetry": 0.19, "isotope": "61Ni", "quadrupole_coupling_size_MHz": 12.4, "highest_NQR_line_MHz": 6.22}, "Ni2": {"Vzz_1e21_V_per_m2": -1.91, "asymmetry": 0.03, "isotope": "61Ni", "quadrupole_coupling_size_MHz": 7.49, "highest_NQR_line_MHz": 3.74}, "Ni3": {"Vzz_1e21_V_per_m2": -2.21, "asymmetry": 0.19, "isotope": "61Ni", "quadrupole_coupling_size_MHz": 8.65, "highest_NQR_line_MHz": 4.35}, "Rh1": {"Vzz_1e21_V_per_m2": -2.3, "asymmetry": 0.29}, "Rh2": {"Vzz_1e21_V_per_m2": 1.61, "asymmetry": 0.62}}}, "ground_state": {"method": "r²SCAN", "program": "our DFT code", "energy_above_hull_meV_per_atom": 42, "magnetic_order": "ferrimagnetic"}, "notes_on_the_results": {"notes": ["By Löwdin's projections, Cr's d orbitals hold 4.95 electrons, and dxy + dx²−y² − (dxz + dyz)/2 − dz² is −0.05, with z along the axis of Vzz. These counts move charge from anions to cations, so they compare only between sites with like neighbours, and to about 0.03 electron. A positive imbalance makes Vzz more positive, but uneven p orbitals, which aren't counted, often outweigh it.", "The gradient at Ni1, Ni2 and Ni3 is less sure than the known error says. In our repeats of gradients over 0.3 × 10²¹ V/m² that passed our other checks, our DFT code's and VASP's sizes differed by over a quarter at 17 of 48 sites of Ni and 12 of 44 of Ir, against 4% of all others.", "At Ni1, Ni2, Ni3, Rh1 and Rh2, a coarser mesh of k-points may change the gradient by up to a quarter, or by 0.04 × 10²¹ V/m² where it is small.", "The remaining notes are on the crystal's structure and ground state.", "The ground state leaves out spin–orbit coupling, which is strong on Rh, and can change or remove the moments, and with them the order and any gap."]}, "run_times": {"this_property": ["Our DFT code, r²SCAN single point with electric field gradients, 2 runs (12 atoms, spin-polarised): 77 s (600 k-points) and 2.1 min (1,152 k-points) on 16 vCPUs (Intel Xeon).", "Our DFT code, r²SCAN single point (12 atoms, 600 k-points, spin-polarised): 95 s on 16 vCPUs (Intel Xeon).", "Together these used 79 vCPU-minutes."]}}